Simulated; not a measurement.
{"reaction": "[Ga(H₂O)₆]³⁺ + HS⁻ ⇌ [Ga(HS)(H₂O)₅]²⁺ + H₂O", "what": "Binding of HS⁻, to give Ga(III) with 1 × sulfide, at a net charge of +2", "ligand": {"name": "sulfide", "as_a_neutral_molecule": "H₂S", "SMILES_without_its_movable_protons,_and_with_its_donors_numbered": "[S-2:1]"}, "about": "An equilibrium in water at 25 °C and infinite dilution, of the sort that decides what wet etches, cleans and polishes dissolve and keep in solution. A complex here has one central atom, and is given in its lowest form found, with whatever number of bound waters that has. Ions and ligands are crossed to fill series, so many of these species would really precipitate, polymerise or react further, or form too slowly to be seen, and none of that is considered.", "series": ["Binding of HS⁻, to give M(III) with 1 × sulfide, at a net charge of +2", "Binding of L, with a charge of −1, to give Ga(III) with 1 × L, at a net charge of +2", "Binding of HS⁻, to give Ga(III) with n × sulfide, at a net charge of +3 − n"], "method": {"solvent": "There are two models of the water, both inside a continuum. The fuller one gives each solute 12 explicit outer waters, beyond any that are bound to its centre. The other has no outer waters. The continuum has no hydrogen bonds, and hydrates small or highly charged ions too weakly, so without outer waters a reaction that neutralises charge is often too favourable by many powers of ten.", "structures": "The learned potential OrbMol-v2, with a cheap continuum and corrections from DFT, searched the number of bound waters, the donors, the protons' places, the shape and the conformation. The lowest forms were then relaxed in B3LYP-D4 by PySCF, in C-PCM water with SMD's radii, with def2-SVP on H to F, def2-TZVP on heavier atoms (less the main groups' f functions), and diffuse functions on N, chalcogens and halogens. They were ranked by their free energy in ωB97M-V, the main method, less 8 kJ/mol for each bound water, which is our estimate of its gain from outer waters. The lowest was given outer waters, as were any close second and any likely form with one or two more bound waters, which may last only among outer ones. The lowest of those was then taken, by that method and the potential's vibrations, or by DFT's own where those were in doubt. It's used in every method. The model with no outer waters uses the form from which that cluster was begun, which needn't be its own lowest. Except under its clusters, a species is described below as it is with no outer waters.", "outer_waters": "The learned potential searched about 250 arrangements of the outer waters on that form, and B3LYP-D4 relaxed the whole of the likeliest cluster in which the solute keeps its protons and ligands. Its vibrations are from one-sided differences of DFT's forces, less the potential's estimate of their anharmonic error. A solute X has the chemical potential of X(H₂O)₁₂, less that of (H₂O)₁₂ at a twelfth of the liquid's concentration. One minimum so stands for the liquid's many arrangements. Bound waters may come off as it relaxes, which leaves more than 12 outer ones, and those further ones are subtracted at water's own chemical potential. The solute's conformation isn't searched again among the waters, so it may keep an inner hydrogen bond that they would really open. A free ligand, or an ion with only water's ligands, usually has the mean of two or three independent searches. Any CCSD(T) value with outer waters is ωB97M-V's, plus what CCSD(T) changes in the reaction without them, in which each proton is for this counted as H₃O⁺ less H₂O. There is none if a species has another form among the waters.", "free_energies": "All methods share the terms for nuclear motion: a rigid rotor with B3LYP-D4's unscaled harmonic vibrations, from differences of its forces, with Grimme's free-rotor entropy for modes under about 100 cm⁻¹. Small imaginary wavenumbers, which waters' nearly free turns often give, count as real. The terms include the spin's multiplicity and the symmetry number, which for a complex and its clusters is that of its donors on the nearest ideal polyhedron, halved if it's chiral and its ligand isn't. A linear complex has the whole molecule's, if that is larger. Other forms, conformers and orbital degeneracy aren't counted. Solutes are at 1 mol/L, and water is the pure liquid.", "energies": "Final energies are single points by PySCF, in the def2-TZVPD basis with density fitting, in SMD's continuum of water at 25 °C, with SMD18's radii for Br and I and at least 2 Å for each metal. Elements past Kr have def2's scalar-relativistic core potentials, and there is no other relativity, no spin–orbit coupling and no counterpoise correction. The second continuum is C-PCM, with 1.2 times the van der Waals radii (1.32 Å for H, and at least 2.4 Å for metals) and no surface tensions. The values in a vacuum are on the same structures. There most ions with two or more negative charges don't bind their last electrons, which only the basis holds in. CCSD(T) is a composite estimate of its basis limit in a vacuum, with ωB97M-V's solvation energy added: Hartree–Fock in quadruple zeta, MP2's correlation extrapolated from triple and quadruple zeta (both by PySCF), and Psi4's DLPNO-CCSD(T) less its local MP2 in triple zeta, with its normal cut-offs, but for a tight one on pairs and looser ones on triples. The bases are jun-cc-pV(n+d)Z for H, B to F and Al to Cl, cc-pwCVnZ for the d block, and aug-cc-pwCVnZ less its highest diffuse shell for the heavier p block, with core potentials from Cu on. The d block's outer cores and the heavier p block's d shells are correlated, and other cores are frozen. On 14 small reactions of ours, the local approximation was 0.014 eV (0.6% of their mean size) from canonical CCSD(T) on average, and at most 0.04 eV (3%), and bound every complex a little too weakly.", "water": "With outer waters, a water molecule's chemical potential is the step from (H₂O)₁₂ to (H₂O)₁₃, by the means of about 16 searches of each. Without them, it's that of one molecule in the continuum, at 55.34 mol/L.", "properties": "Charges, spins and Wiberg's bond orders are of ωB97M-V's orbitals in SMD, in intrinsic atomic orbitals that are built on the free atoms' Hartree–Fock orbitals. The frontier levels are that calculation's too, where the lowest empty one is often a diffuse state, and the dipole is about the centre of mass.", "tests": "Of 464 species that were searched again with twice the starts, 13 came out over 14 kJ/mol lower with outer waters, which is 2.5 powers of ten in a constant, and 13 as much higher. The largest fall was 25 kJ/mol. Of 925 searches of outer waters on ions that had several, 1 ended over 25 kJ/mol above their middle one, or the lower of two. Such a stray is left out, but wouldn't be noticed in a complex with a ligand, which nearly always has only one. In 189 reactions with no outer waters, ωB97M-V/def2-QZVPPD was 2.9 kJ/mol from the main method on average (4.2% of their free energies' mean size). In 189 reactions with no outer waters, ωB97M-V by Psi4 was 0.9 kJ/mol from the main method on average (1.3% of their free energies' mean size).", "runs": "The runs below include those on rival forms, whose warnings needn't apply to the forms that are used."}, "results": [{"model": "with 12 outer waters", "equation": "[Ga(H₂O)₆]³⁺ + HS⁻ ⇌ [Ga(HS)(H₂O)₅]²⁺ + H₂O", "known_error": "Against 553 binding constants that were measured, or follow from measured constants, ωB97M-V's values with 12 outer waters were 2.5 powers of ten off on average (50% of their mean size), with a mean error of +1.8. The other methods' average misses were: PBE0-D3(BJ) 3.3, r²SCAN-D4 2.9, CCSD(T) 2.5 (on 131). Between like-charged cases that differ only in the ion or the ligand, the 2741 changes were off by 67% of their measured mean size, and 92% of the 1754 of a power of ten or more had the right sign. Within one oxidation state, the 2708 changes were off by 67% of their measured mean size, and 92% of the 1736 of a power of ten or more had the right sign. The check of ωB97M-V, whose marks were 2 powers of ten, 50% and 85%, was missed. For the 270 with a ligand that we class, like this one, as binding by one donor, the mean error was +0.3, with a standard deviation of 1.9. For the 51 with this case's charges, the mean error was +0.3, with a standard deviation of 2.1. For the 7 with this ion, the mean error was +3.3, with a standard deviation of 3.2. For the 2 with this ligand, the mean error was −2.1.", "scatter": "Independent searches of one solute's outer waters scatter by about 6 kJ/mol, which here is a standard deviation of about 1.3 in the value.", "log₁₀ K of binding": {"ωB97M-V": 5.5, "PBE0-D3(BJ)": 5.3, "r²SCAN-D4": 4.5, "CCSD(T)": 7.4}, "agreement": "The 4 methods agree in sign, and span 2.9, or 53% of ωB97M-V's value. They share the structures and the model of the water, whose errors aren't in that spread."}, {"model": "with no outer waters", "equation": "[Ga(H₂O)₆]³⁺ + HS⁻ ⇌ [Ga(HS)(H₂O)₅]²⁺ + H₂O", "known_error": "Against 553 binding constants that were measured, or follow from measured constants, ωB97M-V's values with no outer waters were 9.3 powers of ten off on average (185% of their mean size), with a mean error of +9.3. The other methods' average misses were: PBE0-D3(BJ) 10.0, r²SCAN-D4 10.1, LC-ωPBE-D3(BJ) 10.4, CCSD(T) 9.1 (on 188). Between like-charged cases that differ only in the ion or the ligand, the 2741 changes were off by 121% of their measured mean size, and 93% of the 1754 of a power of ten or more had the right sign. Within one oxidation state, the 2708 changes were off by 120% of their measured mean size, and 93% of the 1736 of a power of ten or more had the right sign. The check of ωB97M-V, whose marks were 2 powers of ten, 50% and 85%, was missed. For the 270 with a ligand that we class, like this one, as binding by one donor, the mean error was +6.9, with a standard deviation of 5.1. For the 51 with this case's charges, the mean error was +10.5, with a standard deviation of 5.4. For the 7 with this ion, the mean error was +16.2, with a standard deviation of 8.6. For the 2 with this ligand, the mean error was +5.8.", "log₁₀ K of binding": {"ωB97M-V": 17.8, "PBE0-D3(BJ)": 19.1, "r²SCAN-D4": 18.1, "LC-ωPBE-D3(BJ)": 19.1, "CCSD(T)": 19.7}, "agreement": "The 5 methods agree in sign, and span 1.9, or 11% of ωB97M-V's value. They share the structures and the model of the water, whose errors aren't in that spread.", "in_another_continuum": {"ωB97M-V in C-PCM": 20.9}}], "free_energy's_parts_kJ_per_mol": {"ωB97M-V energy in a vacuum": -1315.0, "ωB97M-V SMD solvation": 1216.8, "B3LYP-D4 nuclear motion, with spin and symmetry": -3.2, "total with no outer waters": -101.5, "ωB97M-V change to the model with outer waters": 70.2, "total with 12 outer waters": -31.2}, "species": [{"species": "[Ga(H₂O)₆]³⁺", "spin": "singlet", "coordination_number": 6, "shape": "octahedral", "bonds_to_the_centre": [{"donor": "H₂O", "B3LYP-D4_lengths_Å": [1.991, 1.992, 1.993, 1.997, 1.997, 1.997], "ωB97M-V_bond_orders": [0.4, 0.4, 0.4, 0.41, 0.41, 0.41]}], "ωB97M-V_charges_e": {"Ga": 1.45, "H₂O, on average": 0.26}, "most_positive_proton": {"on": "O", "ωB97M-V_charge_e": 0.459, "B3LYP-D4_bond_length_Å": 0.974}, "ωB97M-V_levels_eV": {"highest filled": -13.334, "lowest empty": 0.024}, "ωB97M-V_dipole_D": 5.44, "ωB97M-V_SMD_solvation_energy_kJ_per_mol": -2002.0, "CCSD_T1_diagnostic": 0.0099, "B3LYP-D4_zero_point_energy_kJ_per_mol": 399.4, "symmetry_number": 24, "searched": {"relaxations by the learned potential": 264, "constitutions ranked by DFT": 7, "forms that DFT began to relax": 4}, "its_clusters_with_outer_waters": [{"hydrogen_bonds_given_to_the_outer_waters": 12, "hydrogen_bonds_taken_from_them": 1, "ωB97M-V_charge_on_them_e": 1.03, "B3LYP-D4_bonds_to_the_centre_Å": {"H₂O": [1.981, 1.985, 1.989, 1.994, 2.031, 2.034]}, "ωB97M-V_chemical_potential_less_that_with_no_outer_waters_kJ_per_mol": -91.6}, {"hydrogen_bonds_given_to_the_outer_waters": 12, "hydrogen_bonds_taken_from_them": 2, "ωB97M-V_charge_on_them_e": 1.04, "B3LYP-D4_bonds_to_the_centre_Å": {"H₂O": [1.981, 1.982, 1.991, 1.997, 2.013, 2.026]}, "ωB97M-V_chemical_potential_less_that_with_no_outer_waters_kJ_per_mol": -92.7}, {"hydrogen_bonds_given_to_the_outer_waters": 12, "hydrogen_bonds_taken_from_them": 1, "ωB97M-V_charge_on_them_e": 1.04, "B3LYP-D4_bonds_to_the_centre_Å": {"H₂O": [1.988, 1.988, 1.991, 1.993, 2.008, 2.031]}, "ωB97M-V_chemical_potential_less_that_with_no_outer_waters_kJ_per_mol": -103.5}]}, {"species": "HS⁻", "spin": "singlet", "most_positive_proton": {"on": "S", "ωB97M-V_charge_e": 0.054, "B3LYP-D4_bond_length_Å": 1.35}, "ωB97M-V_most_negative_donor's_charge_e": -1.05, "ωB97M-V_levels_eV": {"highest filled": -7.471, "lowest empty": 1.565}, "ωB97M-V_dipole_D": 0.61, "ωB97M-V_SMD_solvation_energy_kJ_per_mol": -258.4, "CCSD_T1_diagnostic": 0.0095, "B3LYP-D4_zero_point_energy_kJ_per_mol": 15.7, "symmetry_number": 1, "searched": {"relaxations by the learned potential": 88, "constitutions ranked by DFT": 1, "forms that DFT began to relax": 1}, "its_clusters_with_outer_waters": [{"hydrogen_bonds_given_to_the_outer_waters": 0, "hydrogen_bonds_taken_from_them": 3, "ωB97M-V_charge_on_them_e": -0.3, "ωB97M-V_chemical_potential_less_that_with_no_outer_waters_kJ_per_mol": -22.0}, {"hydrogen_bonds_given_to_the_outer_waters": 0, "hydrogen_bonds_taken_from_them": 4, "ωB97M-V_charge_on_them_e": -0.29, "ωB97M-V_chemical_potential_less_that_with_no_outer_waters_kJ_per_mol": -28.2}, {"hydrogen_bonds_given_to_the_outer_waters": 0, "hydrogen_bonds_taken_from_them": 4, "ωB97M-V_charge_on_them_e": -0.34, "ωB97M-V_chemical_potential_less_that_with_no_outer_waters_kJ_per_mol": -20.1}]}, {"species": "[Ga(HS)(H₂O)₅]²⁺", "spin": "singlet", "coordination_number": 6, "shape": "octahedral", "opposite_each_other": ["HS and H₂O", "H₂O and H₂O", "H₂O and H₂O"], "bonds_to_the_centre": [{"donor": "HS", "B3LYP-D4_lengths_Å": [2.277], "ωB97M-V_bond_orders": [0.9]}, {"donor": "H₂O", "B3LYP-D4_lengths_Å": [2.052, 2.06, 2.061, 2.064, 2.064], "ωB97M-V_bond_orders": [0.36, 0.36, 0.36, 0.36, 0.36]}], "ωB97M-V_charges_e": {"Ga": 1.17, "HS": -0.33, "H₂O, on average": 0.23}, "most_positive_proton": {"on": "O", "ωB97M-V_charge_e": 0.45, "B3LYP-D4_bond_length_Å": 0.974}, "ωB97M-V_levels_eV": {"highest filled": -9.451, "lowest empty": 0.111}, "ωB97M-V_dipole_D": 15.87, "ωB97M-V_SMD_solvation_energy_kJ_per_mol": -1012.7, "CCSD_T1_diagnostic": 0.0112, "B3LYP-D4_zero_point_energy_kJ_per_mol": 353.3, "symmetry_number": 4, "searched": {"relaxations by the learned potential": 132, "constitutions ranked by DFT": 7, "forms that DFT began to relax": 6}, "other_forms": [{"form": "[Ga(HS)(H₂O)₄]²⁺", "spin": "singlet", "shape": "trigonal bipyramidal", "donors": {"HS": 1, "H₂O": 4}, "free_energy_above_it_with_no_outer_waters_kJ_per_mol": {"ωB97M-V": 19.5, "PBE0-D3(BJ)": 16.5, "r²SCAN-D4": 22.4, "LC-ωPBE-D3(BJ)": 15.2}}], "B3LYP-D4_harmonic_wavenumbers_cm⁻¹": "58 82 102 119 124 140 151 158 162 174 179 187 202 220 235 277 304 358 363 367 388 438 469 477 491 511 672 681 690 709 719 743 1571 1579 1581 1590 1600 2666 3711 3713 3716 3717 3723 3785 3790 3791 3792 3793", "B3LYP-D4_atoms_Å": "Ga 0.000 0.000 0.000; S 0.232 -2.192 -0.572; O -0.280 0.732 -1.896; O -2.048 -0.171 0.158; O 1.985 0.543 -0.091; O 0.143 -0.279 2.040; O -0.341 1.973 0.500; H 1.578 -2.159 -0.649; H 0.152 0.239 -2.615; H -0.092 1.676 -2.044; H -2.404 -0.146 1.064; H -2.575 0.461 -0.362; H 2.192 1.302 -0.666; H 2.411 0.725 0.766; H 0.637 -1.071 2.319; H 0.473 0.462 2.578; H -1.103 2.142 1.082; H 0.409 2.464 0.881", "its_clusters_with_outer_waters": [{"hydrogen_bonds_given_to_the_outer_waters": 9, "hydrogen_bonds_taken_from_them": 1, "ωB97M-V_charge_on_them_e": 0.74, "B3LYP-D4_bonds_to_the_centre_Å": {"HS": [2.343], "H₂O": [2.018, 2.024, 2.031, 2.04, 2.053]}, "ωB97M-V_chemical_potential_less_that_with_no_outer_waters_kJ_per_mol": -58.1}], "the_first_cluster's_B3LYP-D4_atoms_Å": "Ga 0.000 0.000 0.000; S 0.247 -2.152 -0.892; O -0.381 0.981 -1.730; O -1.998 -0.352 0.216; O 1.964 0.457 -0.073; O 0.310 -0.586 1.943; O -0.388 1.797 0.863; H 1.583 -2.215 -0.729; H -0.037 0.520 -2.543; H -0.065 1.926 -1.770; H -2.214 -0.745 1.105; H -2.575 0.459 0.155; H 2.318 1.057 -0.784; H 2.380 0.721 0.793; H 0.808 -1.436 2.122; H 0.732 0.097 2.488; H -0.965 1.796 1.669; H 0.283 2.527 0.922; O 3.155 1.076 2.246; H 3.456 0.233 2.663; H 2.598 1.512 2.910; O 0.486 -0.578 -3.730; H 0.527 -1.299 -3.063; H 1.408 -0.430 -3.993; O -3.610 1.795 0.408; H -3.334 2.570 -0.106; H -3.259 1.951 1.311; O 2.992 2.148 -1.872; H 3.362 1.817 -2.704; H 2.206 2.694 -2.107; O 1.279 3.888 0.760; H 1.115 4.666 1.314; H 2.262 3.734 0.763; O 1.604 -2.764 2.674; H 1.805 -3.431 1.999; H 2.472 -2.375 2.941; O 3.895 -1.375 3.323; H 4.708 -1.719 2.917; H 4.088 -1.341 4.274; O -2.218 1.578 2.824; H -2.218 1.990 3.701; H -2.353 0.610 2.963; O -0.939 -2.979 3.905; H -0.015 -2.940 3.578; H -0.871 -2.870 4.866; O 3.904 3.231 0.570; H 3.787 2.860 -0.330; H 3.871 2.451 1.161; O 0.608 3.468 -1.845; H 0.201 4.184 -2.355; H 0.761 3.811 -0.930; O -2.600 -1.155 2.726; H -1.990 -1.804 3.165; H -3.497 -1.486 2.881"}], "run_times": ["a search by a learned potential (OrbMol-v2, with a cheap continuum), with single points by B3LYP-D4 in C-PCM water in PySCF, 3 runs (2 to 22 atoms): 18 to 231 s each on 8 vCPUs (AMD EPYC).", "relaxation of the likeliest forms by B3LYP-D4 in C-PCM water, in PySCF, 3 runs (15 to 19 atoms): 128 to 442 s each on 8 vCPUs (AMD EPYC).", "a search by a learned potential (OrbMol-v2, with a cheap continuum), with single points and forces by B3LYP-D4 in C-PCM water in PySCF, 2 runs (18 to 22 atoms): 124 to 208 s each on 8 vCPUs (AMD EPYC, Intel Xeon).", "relaxation of the likeliest forms by B3LYP-D4 in C-PCM water, in PySCF, 2 runs (2 to 3 atoms): 17 to 21 s each on 4 vCPUs (AMD EPYC).", "vibrations by B3LYP-D4 in C-PCM water, in PySCF, 2 runs (2 to 3 atoms): 5 to 6 s each on 4 vCPUs (AMD EPYC, Intel Xeon).", "def2-TZVPD single points in PySCF, in four functionals in SMD water, and in ωB97M-V also in C-PCM and a vacuum, 10 runs (2 to 19 atoms): 10 to 355 s each on 4 vCPUs (AMD EPYC, Intel Xeon).", "vibrations by B3LYP-D4 in C-PCM water, in PySCF, 4 runs (15 to 19 atoms): 128 to 291 s each on 16 vCPUs (AMD EPYC, Intel Xeon).", "a search of outer waters by a learned potential (OrbMol-v2, with a cheap continuum), 7 runs (38 to 55 atoms): 483 to 1,112 s each on 32 vCPUs (AMD EPYC, Intel Xeon).", "relaxation with outer waters by B3LYP-D4 in C-PCM water, in PySCF, 7 runs (38 to 55 atoms): 238 to 1,142 s each on 16 vCPUs (AMD EPYC, Intel Xeon).", "vibrations with outer waters by B3LYP-D4 in C-PCM water, in PySCF, 11 runs (38 to 55 atoms): 529 to 2,632 s each on 32 vCPUs (AMD EPYC, Intel Xeon).", "def2-TZVPD single points in PySCF, in three functionals in SMD water, 4 runs (54 to 55 atoms): 912 to 1,292 s each on 16 vCPUs (AMD EPYC).", "def2-TZVPD single points in PySCF, in three functionals in SMD water, 3 runs (38 atoms): 449 to 852 s each on 8 vCPUs (AMD EPYC)."]}